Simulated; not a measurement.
{"formula": "BaLa2Ti3O10", "space_group": "Cmcm", "property": "band gap", "method": {"name": "HSE06, without phonons or spin–orbit coupling, but for the values that name the coupling", "program": "dft", "known_error": "In our tests on 25 oxides of early transition metals to which it gave 2 to 4 eV, HSE06 missed the measured gap, mostly an edge of absorption, by 0.4 eV on average, and was usually too wide."}, "notes": ["Coordinates of k are in the reciprocal axes of the conventional cell."], "structure": {"cell": {"a": 3.914, "b": 28.368, "c": 7.679}, "sites": [["Ba", "4c", 0, 0.2589, 0.25], ["La", "4c", 0, 0.4266, 0.25], ["La", "4c", 0, 0.579, 0.25], ["Ti", "4a", 0, 0, 0], ["Ti", "8f", 0, 0.1474, 0.5039], ["O", "4b", 0, 0.5, 0], ["O", "4c", 0, 0.1456, 0.25], ["O", "4c", 0, 0.875, 0.25], ["O", "4c", 0, 0.9865, 0.25], ["O", "8f", 0, 0.0669, 0.0424], ["O", "8f", 0, 0.2081, 0.5433], ["O", "8f", 0, 0.367, 0.0064]], "relaxed_in": "r²SCAN", "starting_structure": "a calculated one from the Materials Project"}, "values": {"band_gap_eV": 3.61, "gap_type": "indirect", "valence_top_at": "zone-boundary point k = (0.5, 0.5, 0)", "conduction_bottom_at": "Γ", "least_direct_gap_eV": 3.65, "least_direct_gap_at": "zone-boundary point k = (0, 1, 0)", "band_gap_with_spin_orbit_eV": 3.61}, "measured": ["Measured on BaLa2Ti3O10 (C222): band gap 3.33 eV (powder, diffuse reflectance)."], "ground_state": {"method": "r²SCAN", "program": "dft", "energy_above_hull_meV_per_atom": 0, "band_gap_eV": 2.53, "magnetic_order": "none"}, "notes_on_the_results": {"notes": ["Spin–orbit coupling doesn't change the gap in r²SCAN on this structure, and so is taken not to change HSE06's."]}, "run_times": {"this_property": ["HSE06 single point with band energies (32 atoms, 36 k-points, bands at 2 k-points): 6.8 min on 16 vCPUs (Intel Xeon).", "r²SCAN+SOC single point with band energies (32 atoms, 36 k-points, with a search for the band edges over many further k-points): 17 min on 16 vCPUs (AMD EPYC).", "Together these used 6.2 vCPU-hours.", "Of these, the runs added for a study of the band edges with spin–orbit coupling (methods run: r²SCAN+SOC) used 4.4 vCPU-hours.", "A calculation may also rest on runs that weren't added for it."]}}